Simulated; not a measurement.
{"formula": "Y6FeAs2", "space_group": "Pmc2_1", "property": "relaxed structure and formation energy", "method": {"name": "r²SCAN", "program": "dft", "known_error": "On magnetic metals in our tests, it missed measured formation enthalpies by 0.08 eV per atom and volumes by 2% on average. Its competing phases and elements may have used any of our builds. Put on one zero, their energies agreed within 0.13 meV per atom in nine of ten, but about one magnetic run in fifty ended in another state."}, "notes": ["A learned potential took the relaxation's first steps, and DFT finished it. No distortion of lower symmetry was looked for, except any that an order of spins or orbitals brings, so the crystal may be unstable against one.", "The hull is built from a list of measured and predicted phases of these elements, in the same method. Most of those were relaxed by a learned potential and then loosely by DFT, which in a few left the potential's cell as it was.", "In our tests the cohesive energies of 22 transition metals missed by 0.4 eV per atom on average, and a compound carries its elements' errors in proportion.", "The states at the Fermi level are averaged over about 0.1 eV.", "A label such as Y1 counts that element's sites, in the structure's order.", "r²SCAN puts the magnetic metals Cr, Fe and Co too low in energy beside many of their compounds, so one that has been made can seem unstable, most of all where that element is among its competing phases. In our tests, the formation energies of CoSb, Co₂P, Zr₂Co, HfCo₂, FeGe, FeSi and Cr₃Si lay about 0.1 to 0.2 eV per atom above measured ones, but those of Pt's alloys with Cr or Fe (CrPt₃, FePt, FePt₃ and Fe₃Pt) lay about as far below.", "r²SCAN can give a metal moments that are too large, or that the real one lacks, and can choose the wrong order."], "values": {"formation_energy_eV_per_atom": -0.703, "energy_above_hull_meV_per_atom": 106, "cohesive_energy_eV_per_atom": 4.61, "band_gap_eV": 0.0, "states_at_fermi_level_per_eV_per_atom": 0.48, "unenhanced_sommerfeld_coefficient_mJ_per_K2_per_mol_of_atoms": 1.12, "density_g_per_cm3": 5.41, "volume_Å3_per_atom": 25.19, "magnetic_order": "ferrimagnetic", "kind_of_order_is_decided_in_this_method": true, "net_moment_μB_per_formula_unit": 2.42, "dimensions_of_bonding": 3, "is_polar": true, "nearest_neighbours_Å": {"Y–Fe": 2.82, "Y–As": 3.03}, "neighbours": {"Y1, Y2 and Y3": "4 As at 3.15 to 3.18 Å, 1 Fe at 3.06 to 3.40 Å and 6 Y at 3.40 to 3.56 Å", "Y4, Y5 and Y6": "2 Fe at 2.82 to 2.93 Å, 2 As at 3.03 to 3.06 Å and 8 Y at 3.32 to 3.56 Å", "Fe": "9 Y at 2.82 to 3.40 Å", "As1 and As2": "9 Y at 3.03 to 3.18 Å"}, "lowest_mixture_of_other_formulas": [{"formula": "YAs", "space_group": "Fm-3m", "share_of_atoms": 0.444, "formation_energy_eV_per_atom": -1.816, "structure_is_from": "the Materials Project"}, {"formula": "Y", "share_of_atoms": 0.415}, {"formula": "Y6Fe23", "space_group": "Fm-3m", "share_of_atoms": 0.14, "formation_energy_eV_per_atom": -0.017, "structure_is_from": "the Materials Project"}], "energy_above_that_mixture_meV_per_atom": 106}, "structure": {"cell": {"a": 4.177, "b": 13.653, "c": 7.949}, "sites": [["Y", "2a", 0, 0.0415, 0], ["Y", "2a", 0, 0.2498, 0.372], ["Y", "2a", 0, 0.4552, 0.9885], ["Y", "2b", 0.5, 0.1295, 0.6695], ["Y", "2b", 0.5, 0.2479, 0.0348], ["Y", "2b", 0.5, 0.3731, 0.6584], ["Fe", "2a", 0, 0.2606, 0.7975], ["As", "2b", 0.5, 0.0824, 0.2926], ["As", "2b", 0.5, 0.4168, 0.2826]], "relaxed_in": "r²SCAN", "before_relaxation": {"source": "a calculated one from the Open Quantum Materials Database", "space_group": "P-62m", "cell": {"a": 7.925, "c": 4.083}, "sites": [["Y", "3f", 0.4086, 0, 0], ["Y", "3g", 0.7572, 0, 0.5], ["Fe", "1a", 0, 0, 0], ["As", "2d", "1/3", "2/3", 0.5]]}}, "notes_on_the_results": {"notes": ["The crystal's relaxation began in space group P-62m with 9 atoms in the primitive cell, and didn't keep that symmetry.", "Through their 4 As, Y1 to Y3 each share edges with 8 Y, and corners with 16 Y (Y–As–Y 69 to 139°). Through their 2 As, Y4 to Y6 each share edges with 2 Y, and corners with 12 Y (Y–As–Y 69 to 139°). That count leaves out Fe.", "The formation energy is relative to hcp Y (ferromagnetic in r²SCAN, unlike the real metal; the moments lower that metal by about 40 meV per Y atom), ferromagnetic bcc Fe and black As (not its usual form).", "Another structure of this formula, one built by analogy in space group P-62m, lies 4 meV per atom above the crystal, which counts as a tie, and has nearly the same volume."]}, "run_times": {"relaxation_and_ground_state": ["The learned potential PET-OMat, first guess at the structure, which DFT may not use (9 atoms): 14 s on 4 vCPUs (AMD EPYC).", "r²SCAN single point (9 atoms, 54 k-points, spin-polarised): 3.4 min on 4 vCPUs (Intel Xeon).", "r²SCAN relaxation, 4 runs (spin-polarised): from 27 s (9 atoms, 225 k-points, 5 steps) to 4.7 min (36 atoms, 42 k-points, 5 steps) on 16 vCPUs (Intel Xeon), summing to 14 min.", "r²SCAN single point, 7 runs (9 atoms, light settings): from 14 s (225 k-points) to 50 s (360 k-points, spin-polarised) on 4 vCPUs (Intel Xeon), summing to 4.3 min.", "r²SCAN single point, 10 runs (spin-polarised): from 35 s (9 atoms, 588 k-points) to 5.2 min (36 atoms, 108 k-points, light settings) on 16 vCPUs, summing to 19 min.", "r²SCAN single point with band energies (18 atoms, 210 k-points, bands at 108 k-points, spin-polarised): 2.0 min on 16 vCPUs (Intel Xeon).", "Together these used 9.8 vCPU-hours."]}}